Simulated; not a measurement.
{"formula": "HgCd3Br8", "space_group": "R-3m", "property": "relaxed structure and formation energy", "method": {"name": "r²SCAN+rVV10", "program": "dft", "known_error": "On layered crystals in our tests, it missed measured formation enthalpies by 0.08 eV per atom and volumes by 1.9% on average. Its competing phases and elements may have used any of our builds. Put on one zero, their energies agreed within 0.13 meV per atom in nine of ten, but about one magnetic run in fifty ended in another state."}, "notes": ["A learned potential took the relaxation's first steps, and DFT finished it. No distortion of lower symmetry was looked for, except any that an order of spins or orbitals brings, so the crystal may be unstable against one.", "The values with spin–orbit coupling rest on a further run, with no atom moved. All the others leave it out.", "The hull is built from a list of measured and predicted phases of these elements, in the same method. Most of those were relaxed by a learned potential and then loosely by DFT, which in a few left the potential's cell as it was.", "A label such as Br1 counts that element's sites, in the structure's order.", "The formation energy is relative to solid Hg, hcp Cd and solid Br₂.", "The gap of a halide in r²SCAN+rVV10 is typically 25 to 35% too narrow, by our tests."], "values": {"formation_energy_eV_per_atom": -0.916, "energy_above_hull_meV_per_atom": 6, "cohesive_energy_eV_per_atom": 2.3, "band_gap_eV": 2.22, "gap_is_direct": true, "least_direct_gap_eV": 2.22, "density_g_per_cm3": 5.62, "volume_Å3_per_atom": 28.97, "magnetic_order": "none", "formation_energy_with_spin_orbit_eV_per_atom": -0.91, "band_gap_with_spin_orbit_eV": 2.14, "least_direct_gap_with_spin_orbit_eV": 2.14, "dimensions_of_bonding": 2, "is_polar": false, "nearest_neighbours_Å": {"Cd–Br": 2.78, "Hg–Br": 2.82}, "neighbours": {"Hg": "6 Br at 2.82 Å [HgBr₆ octahedron]", "Cd": "6 Br (4 at 2.78 and 2 at 2.79 Å) [CdBr₆ octahedron]", "Br1": "3 Cd at 2.79 Å", "Br2": "2 Cd at 2.78 Å and 1 Hg at 2.82 Å"}, "shortest_distances_of_other_pairs_Å": {"Hg–Cd": 3.99, "Cd–Cd": 3.99}, "lowest_mixture_of_other_formulas": [{"formula": "CdBr2", "space_group": "P6_3mc", "share_of_atoms": 0.75, "formation_energy_eV_per_atom": -1.048, "structure_is_from": "the Materials Project"}, {"formula": "HgBr2", "space_group": "Cmc2_1", "share_of_atoms": 0.25, "formation_energy_eV_per_atom": -0.542, "structure_is_from": "the Materials Project"}], "energy_above_that_mixture_meV_per_atom": 6}, "structure": {"cell": {"a": 7.99, "c": 18.865}, "sites": [["Hg", "3a", 0, 0, 0], ["Cd", "9e", 0.5, 0, 0], ["Br", "6c", 0, 0, 0.2504], ["Br", "18h", 0.1645, 0.8355, 0.5832]], "relaxed_in": "r²SCAN+rVV10", "before_relaxation": {"source": "a calculated one from the Alexandria database", "space_group": "C2/m", "cell": {"a": 14.132, "b": 8.156, "c": 8.333, "beta": 124.96}, "sites": [["Hg", "2a", 0, 0, 0], ["Cd", "2b", 0, 0.5, 0], ["Cd", "4e", 0.25, 0.25, 0], ["Br", "4i", 0.2472, 0, 0.2316], ["Br", "4i", 0.256, 0, 0.7712], ["Br", "8j", 0.006, 0.253, 0.7684]]}}, "notes_on_the_results": {"notes": ["The crystal's relaxation began in space group C2/m with 12 atoms in the primitive cell, and ended within 0.03 Å of the higher symmetry of space group R-3m.", "Through its 6 Br, Hg shares edges with 6 Cd. Through its 6 Br, Cd shares edges with 2 Hg and 4 Cd.", "The strongest bonds, judged by their lengths, form layers, and the shortest contact between those is Br–Br at 3.88 Å.", "No other structure of this formula was found to lie lower.", "No moments survive from a start with parallel spins.", "The band gap is direct, at Γ."]}, "run_times": {"relaxation_and_ground_state": ["The learned potential PET-MAD, first guess at the structure, which DFT may not use (12 atoms): 12 s on 4 vCPUs (AMD EPYC).", "r²SCAN+rVV10 single point, 2 runs (12 atoms): 9 s (24 k-points) and 17 s (3×3×3 k-mesh, spin-polarised) on 4 vCPUs (Intel Xeon).", "r²SCAN+rVV10 relaxation, 2 runs (12 atoms): 6 s (3×3×3 k-mesh, 8 steps) and 20 s (5×5×5 k-mesh, 2 steps) on 16 vCPUs.", "r²SCAN+rVV10 single point with band energies (12 atoms, 3×3×3 k-mesh, bands at 80 k-points): 5 s on 16 vCPUs (AMD EPYC).", "r²SCAN+rVV10 single point with band energies (12 atoms, 3×3×3 k-mesh, bands at 21 k-points): 14 s on 4 vCPUs (Intel Xeon).", "r²SCAN+rVV10+SOC single point with band energies (12 atoms, 24 k-points, bands at 11 k-points): 15 s on 16 vCPUs (Intel Xeon).", "Together these used 16 vCPU-minutes."]}}